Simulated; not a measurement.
{"formula": "YIn3Se6", "space_group": "P2_1/m", "property": "effective masses", "method": {"name": "r²SCAN+rVV10 without spin–orbit coupling or phonons, as the bare bands' conductivity masses, averaged over each edge's carriers at 300 K", "program": "The DFT code and BoltzTraP2 26.3.1", "known_error": "In our tests against HSE06 with spin–orbit coupling, r²SCAN's mean masses were 8% off for the electrons of 12 semiconductors and 13% off for the holes of nine, which were mostly too light."}, "notes": ["A carrier's mass is the harmonic mean over directions.", "The distance to the next band is the least at one k-point, among the states within 0.1 eV of the edge.", "Coordinates of k are in the reciprocal axes of the conventional cell."], "caution": "The crystal's structure or ground state is in some doubt; see the notes after the results.", "values": {"electron_mass_mₑ": 0.13, "electron_masses_by_direction_mₑ": {"at 18° from the normal to the ab plane": 0.16, "across that direction": 0.12}, "electron_density_of_states_mass_mₑ": 0.12, "effective_density_of_conduction_states_at_300_K_per_cm3": 1.1e+18, "conduction_bottom_at": "Γ", "distance_to_the_next_conduction_band_eV": 0.64, "hole_mass_mₑ": 1.1, "hole_masses_by_direction_mₑ": {"along b": 0.72, "at 8° from the normal to the ab plane": 0.97, "at 8° from a": 4.4}, "hole_density_of_states_mass_mₑ": 2.1, "effective_density_of_valence_states_at_300_K_per_cm3": 7.6e+19, "valence_top_at": "near k = (0.47, 0.19, 0.01)", "distance_to_the_next_valence_band_eV": 0.23}, "structure": {"cell": {"a": 11.321, "b": 4.01, "c": 11.721, "beta": 112.03}, "sites": [["Y", "2e", 0.2029, 0.25, 0.0496], ["In", "2e", 0.3339, 0.25, 0.4393], ["In", "2e", 0.5966, 0.25, 0.1698], ["In", "2e", 0.9779, 0.25, 0.7046], ["Se", "2e", 0.1057, 0.25, 0.4561], ["Se", "2e", 0.237, 0.25, 0.7974], ["Se", "2e", 0.5608, 0.25, 0.3949], ["Se", "2e", 0.5906, 0.25, 0.93], ["Se", "2e", 0.759, 0.25, 0.7464], ["Se", "2e", 0.9654, 0.25, 0.1012]], "relaxed_in": "r²SCAN+rVV10", "starting_structure": "a calculated one from the Alexandria database"}, "ground_state": {"method": "r²SCAN+rVV10", "program": "dft", "energy_above_hull_meV_per_atom": 26, "magnetic_order": "none"}, "notes_on_the_results": {"notes": ["The remaining notes are on the crystal's structure and ground state.", "At its size, the gap in r²SCAN+rVV10 is typically 20 to 40% too narrow, by our tests, and can be under half the real one."]}, "run_times": {"this_property": ["r²SCAN+rVV10 single point with band energies, 7 runs (20 atoms, 48 k-points): from 12 s (bands at 1 k-point) to 68 s (bands at 320 k-points) on 16 vCPUs (AMD EPYC), summing to 4.8 min.", "BoltzTraP2, band interpolation and Boltzmann transport (20 atoms, 4 bands, 551 irreducible k-points): 20 s on 4 vCPUs (AMD EPYC).", "Together these used 78 vCPU-minutes."]}}